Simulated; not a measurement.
{"formula": "HfTiIr2Sb2", "space_group": "Pm", "property": "elastic stiffness", "method": {"name": "r²SCAN, from the stresses under strains of about 1% with the atoms relaxed, at 0 K", "program": "dft", "known_error": "In our tests of r²SCAN on semiconductors and insulators without moments, the bulk modulus was typically 6% from the measured one (167 crystals), and the shear modulus 4%, mostly too high (57)."}, "notes": ["The constants are the independent ones, in Voigt's notation, with x along a and y in the plane of a and b.", "The first three moduli are a polycrystal's, as Hill's means of Reuss's and Voigt's bounds, and they give the sound speeds and the Debye temperature. The hydrostatic bulk modulus is a single crystal's, in the limit of zero pressure. The minimum conductivity is Cahill's estimate of what vibrations alone would carry in the same solid fully disordered, at high temperature, and isn't the crystal's.", "An elastically stable crystal can still have unstable vibrations.", "The values leave out spin–orbit coupling.", "The remaining notes are on the crystal's structure and ground state.", "With spin–orbit coupling a gap in r²SCAN is usually too narrow, so it needn't be nearer the real one than the gap without."], "caution": "The crystal's structure or ground state is in some doubt; see the notes after the results.", "structure": {"cell": {"a": 8.796, "b": 4.401, "c": 13.192, "beta": 109.47}, "sites": [["Hf", "1a", 0, 0, 0], ["Hf", "1a", 0.2501, 0, 0.4972], ["Hf", "1a", 0.5019, 0, 0], ["Hf", "1b", 0.1236, 0.5, 0.7471], ["Ti", "1a", 0.7497, 0, 0.4988], ["Ti", "1b", 0.3764, 0.5, 0.25], ["Ti", "1b", 0.6264, 0.5, 0.7487], ["Ti", "1b", 0.8756, 0.5, 0.25], ["Ir", "1a", 0.0564, 0, 0.6201], ["Ir", "1a", 0.3158, 0, 0.1277], ["Ir", "1a", 0.5664, 0, 0.6239], ["Ir", "1a", 0.8145, 0, 0.129], ["Ir", "1b", 0.1873, 0.5, 0.3703], ["Ir", "1b", 0.4412, 0.5, 0.8718], ["Ir", "1b", 0.6867, 0.5, 0.3743], ["Ir", "1b", 0.933, 0.5, 0.8727], ["Sb", "1a", 0.126, 0, 0.249], ["Sb", "1a", 0.3771, 0, 0.7466], ["Sb", "1a", 0.6268, 0, 0.2528], ["Sb", "1a", 0.8721, 0, 0.7476], ["Sb", "1b", 0.2516, 0.5, 0.0005], ["Sb", "1b", 0.5031, 0.5, 0.4989], ["Sb", "1b", 0.7514, 0.5, 0.0018], ["Sb", "1b", 0.9957, 0.5, 0.4948]], "relaxed_in": "r²SCAN", "starting_structure": "a calculated one from the Open Quantum Materials Database"}, "values": {"bulk_modulus_GPa": 170, "shear_modulus_GPa": 74.4, "young_modulus_GPa": 195, "poisson_ratio": 0.31, "elastically_stable": true, "elastic_constants_GPa": {"C11": 272, "C12": 112, "C13": 124, "C22": 272, "C23": 124, "C33": 261, "C44": 78.2, "C55": 78.9, "C66": 67.9, "C15": 0.3, "C25": -0.1, "C35": -0.1, "C46": -0.2}, "density_g_per_cm3": 11.8, "hydrostatic_bulk_modulus_GPa": 170, "bulk_modulus_bounds_GPa": [170, 170], "shear_modulus_bounds_GPa": [74.2, 74.6], "universal_anisotropy_index": 0.03, "bulk_over_shear_modulus": 2.28, "young_moduli_along_x_y_z_GPa": [199, 200, 180], "linear_compressibilities_along_x_y_z_per_TPa": [1.97, 1.97, 1.96], "longitudinal_sound_speed_km_per_s": 4.78, "transverse_sound_speed_km_per_s": 2.51, "mean_sound_speed_km_per_s": 2.81, "debye_temperature_K": 308, "minimum_lattice_thermal_conductivity_W_per_m_K": 0.74}, "ground_state": {"method": "r²SCAN", "program": "dft", "energy_above_hull_meV_per_atom": 8, "magnetic_order": "none"}, "notes_on_the_results": {"notes": ["The remaining notes are on the crystal's structure and ground state.", "The ground state's band edges weren't searched for again with spin–orbit coupling, so its gap with that may be too wide.", "Without spin–orbit coupling, a narrow gap in r²SCAN of a compound of Sb, Te, Hg or Tl can be too wide as well as too narrow."]}, "run_times": {"this_property": ["r²SCAN relaxation in a fixed cell for the elastic constants, 9 runs (24 atoms, 48 k-points): from 68 s (3 steps) to 2.7 min (5 steps) on 16 vCPUs (Intel Xeon), summing to 17 min."]}}